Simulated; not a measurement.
{"formula": "ZnV2O6", "space_group": "C2/m", "property": "surface energy and band edges", "of": {"face": "(2 0 1)", "termination": "O, with O at 1.19 Å beneath it as cut"}, "method": {"name": "r²SCAN on a slab, with HSE06 for the band edges that are marked so", "program": "dft", "known_error": "In our tests on ten faces, ionisation energies were on average 0.4 eV off in HSE06 and 0.8 in r²SCAN, and up to 1.1 and 1.7 too low (MgO), and seven faces' affinities 0.3 and 0.4 eV off on average, and up to 0.9 and 1.2; the surface energy is untested."}, "notes": ["The band edges are the crystal's own, and leave out the face's states in the gap.", "The cut isn't flat, but goes round some atoms.", "The cut breaks 12.3 Zn–O (2.21 Å) bonds per nm², for the two new faces together.", "The slab is bare and stoichiometric. A learned potential (PET-OMat) chose its cut and starting positions, from which r²SCAN relaxed it, with its middle held. A reconstruction may have been missed.", "The remaining notes are on the crystal's structure and ground state.", "A measured crystal that otherwise matches it is reported with a distortion to a lower symmetry, which the calculated one lacks.", "In our tests on thirteen oxides of pentavalent V, the gap in r²SCAN was from 13% narrower than the measured one to 30% wider, and more often wider."], "structure": {"cell": {"a": 9.265, "b": 3.478, "c": 6.632, "beta": 110.34}, "sites": [["Zn", "2a", 0, 0, 0], ["V", "4i", 0.1959, 0, 0.6607], ["O", "4i", 0.0379, 0, 0.7276], ["O", "4i", 0.3059, 0, 0.4325], ["O", "4i", 0.3458, 0, 0.8888]], "relaxed_in": "r²SCAN", "starting_structure": "a calculated one from the Materials Project", "slab": {"atoms": 54, "thickness_A": 18.6, "surface_cell": {"a": 3.48, "b": 9.48, "gamma": 100.6}}}, "values": {"surface_energy_J_per_m2": 0.51, "ionisation_energy_eV": 8.68, "electron_affinity_eV": 6.05, "ionisation_energy_hse06_eV": 9.46, "electron_affinity_hse06_eV": 5.65, "gap_at_face_eV": 2.47, "filled_surface_states_above_valence_top_eV": 0.15, "tensile_surface_stress_averaged_over_directions_N_per_m": 0.8, "outer_atoms_move_out_from_slab_middle_A": {"O": 0.15}}, "ground_state": {"method": "r²SCAN", "program": "dft", "energy_above_hull_meV_per_atom": 4, "magnetic_order": "none"}, "run_times": {"this_property": ["The learned potential PET-OMat, first guess at the structure, which DFT may not use (9 atoms): 12 s on 4 vCPUs (AMD EPYC).", "The learned potential PET-OMat, screening and relaxations of candidate slabs, 3 runs (at most 128 atoms): from 96 s (1 face) to 10 min (13 faces) on 16 vCPUs, summing to 15 min.", "r²SCAN relaxation in a fixed cell, 6 runs (cell with vacuum): from 70 s (54 atoms, 10 k-points, 5 steps) to 8.0 min (90 atoms, 9 k-points, 6 steps) on 16 vCPUs, summing to 26 min.", "r²SCAN single point, 7 runs (cell with vacuum): from 17 s (36 atoms, 18 k-points) to 88 s (90 atoms, 12 k-points) on 16 vCPUs, summing to 5.6 min.", "r²SCAN single point, 5 runs: from 6 s (9 atoms, 144 k-points) to 54 s (54 atoms, 4 k-points, cell with vacuum) on 4 vCPUs (AMD EPYC), summing to 2.1 min.", "r²SCAN single point with band energies, 3 runs (cell with vacuum): from 2.1 min (90 atoms, 12 k-points, bands at 20 k-points) to 5.0 min (90 atoms, 12 k-points, bands at 23 k-points) on 16 vCPUs, summing to 9.7 min.", "r²SCAN single point with band energies, 2 runs (9 atoms, bands at 1 k-point): 6 s (72 k-points) and 7 s (108 k-points) on 4 vCPUs (Intel Xeon).", "HSE06 single point with band energies (9 atoms, 108 k-points, bands at 5 k-points): 67 s on 16 vCPUs (Intel Xeon).", "HSE06 single point, 3 runs (cell with vacuum): from 8.7 min (36 atoms, 8 k-points) to 16 min (54 atoms, 4 k-points) on 16 vCPUs (Intel Xeon), summing to 38 min.", "Together these used 25 vCPU-hours.", "These runs were for 3 cuts of its faces together."]}}